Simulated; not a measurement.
{"title": "Diffusion of Zr through Mo₃Al, by Mo vacancies", "series": ["Guests in Mo₃Al, on the Mo site", "Zr in intermetallic compounds, on a host atom's site"], "method": "Plane-wave PAW DFT in our DFT code, in a neutral periodic cell of the ideal crystal, of fixed size, at 0 K, with no zero-point energy or spin–orbit coupling. The learned potential PET-MAD-S 1.6 proposed starting structures, and gives none of the values. r²SCAN relaxed them with quicker settings: a 2×2×2 k-mesh, a smearing of 0.2 eV, coarser grids, larger cores for a host's late metals, and plane waves that fade out around 390 eV. r²SCAN's energies are single points at those structures, on a 5×5×5 mesh (interpolated from a coarser one) with that cutoff at 450 eV and a search for lower electronic and magnetic states, and are extrapolated from a smearing of 0.1 eV to none. PBEsol, RPBE and optB86b-vdW gave single points on the coarse mesh, with spin only where r²SCAN has moments and with those structures stretched to each one's own lattice, and take r²SCAN's correction for the mesh.", "search": "The potential found 12 forms and tried 54 paths between them. r²SCAN then made 19 relaxations, screened the saddles that could matter by single points, and made 15 climbing-image elastic bands, from bent starts. No saddle's vibrations were calculated. The search allows one vacancy, within 4.7 Å of the guest, and at most one host atom on a wrong site, so it leaves out clusters of vacancies. This is diffusion through the perfect lattice, while in a real film grain boundaries are often much faster.", "definitions": "The migration barrier is the highest saddle of the lowest path found on which the guest can travel without end, over the defect's lowest form. The pair has to travel as a whole, so the vacancy must also get round the guest, or leave it and come back. A binding energy is positive where the two attract. The activation energies are the highest saddle over the lone guest on its site, with and without the cost of making the vacancy, and hold at low temperature while few guests are paired. But where a vacancy costs less than the binding energy, most guests on these sites are paired in equilibrium, so the one with equilibrium vacancies counts from the pair, and equals the migration barrier. Clusters aren't allowed for. A guest that prefers another sort of site has to pay that difference too. A removed host atom goes to a reservoir at either of two limits. Each is where the host meets that pure element (body-centred cubic Mo; face-centred cubic Al) or, if that comes first, where the other element's vacancies cost nothing. Each method has its own limits, which are named as in r²SCAN. These are outer bounds, which ignore antisites, the host's other compounds and any that the guest would form. A relaxation volume is by how much the defect would swell a free crystal, and directions are on the conventional cell's three axes.", "known_errors": "Against measurements, the main method's activation energies with equilibrium vacancies, taken at a pure element's chemical potential or midway between the two and not at these records' narrower limits, were 51% off on average (2.25 eV, and at worst 101% too high, for Mo in MoSi₂) for 10 cases in TiC, ZrC, NbC, NiAl, MoSi₂, TiSi₂, CoSi₂ and TiN, and 9 were too high. That misses our mark for the values. The other functionals erred alike. The cell's size and the search's limits explain a part. The rest, which wasn't tested, is probably that real samples are off stoichiometry, and diffuse by clusters of defects or along boundaries. So diffusion in a real film may be many decades faster. The barrier wasn't checked apart from the other terms. In tests, a final mesh 1.6 times as dense moved 9 barriers by 0.01 eV on average (0.4% of their size, and 0.03 eV at most), and 21 vacancies' formation energies by 0.03 eV on average (1.4% of their size, and 0.13 eV at most). Cells of twice the size moved 14 barriers by 0.09 eV on average (3.0% of their size, and 0.39 eV at most), and 12 vacancies' formation energies by 0.07 eV on average (2.3% of their size, and 0.29 eV at most). VASP in our DFT code's place moved 7 barriers by 0.01 eV on average (0.3% of their size, and 0.02 eV at most), and 4 vacancies' formation energies by 0.01 eV on average (0.3% of their size, and 0.02 eV at most). The search can miss a lower path or form. Of 53 routes that a test searched again, twice as hard and with other potentials, 4 ended with a saddle or a resting form over 0.1 eV lower, and 2 with one that much higher, by up to 23% of the barrier. Binding energies are less sure in proportion. The denser mesh moved 7 of them by 0.03 eV on average (9% of their size, and 0.06 eV at most), and the larger cells moved 10 by 0.04 eV (10%, and 0.14 eV at most).", "doubts": ["Some of these results are doubtful; see the notes after them."], "host": {"name": "Mo₃Al", "structure": "Cr₃Si type (A15)", "space_group": "Pm-3n (223)", "r²SCAN lattice constants, Å": [4.947, 4.947, 4.947], "r²SCAN bulk modulus, GPa": 235, "supercell": "128 sites, at least 13.99 Å from their images", "formation energy, eV per atom": {"r²SCAN": -0.26, "PBEsol": -0.24, "RPBE": -0.23, "optB86b-vdW": -0.23}, "r²SCAN mean Bader charges, e": {"Mo": -0.39, "Al": 1.18}, "r²SCAN chemical potentials, in eV from the pure elements'": {"Mo-rich": {"Mo": 0.0, "Al": -1.03}, "Al-rich": {"Mo": -0.34, "Al": 0.0}}}, "values": {"migration barrier, eV": {"r²SCAN": 4.06, "PBEsol": 3.96, "RPBE": 3.74, "optB86b-vdW": 3.81}, "vacancy's formation energy, eV": {"against pure Mo": {"r²SCAN": 3.36, "PBEsol": 3.35, "RPBE": 3.05, "optB86b-vdW": 3.2}, "Mo-rich": {"r²SCAN": 3.36, "PBEsol": 3.35, "RPBE": 3.05, "optB86b-vdW": 3.2}, "Al-rich": {"r²SCAN": 3.02, "PBEsol": 3.03, "RPBE": 2.74, "optB86b-vdW": 2.9}}, "activation energy with equilibrium vacancies, eV": {"Mo-rich": {"r²SCAN": 6.7, "PBEsol": 6.65, "RPBE": 6.13, "optB86b-vdW": 6.38}, "Al-rich": {"r²SCAN": 6.36, "PBEsol": 6.33, "RPBE": 5.82, "optB86b-vdW": 6.07}}, "binding energy of the lowest pair, eV": {"r²SCAN": 0.72, "PBEsol": 0.66, "RPBE": 0.66, "optB86b-vdW": 0.64}, "activation energy at a fixed concentration of vacancies, eV": {"r²SCAN": 3.34, "PBEsol": 3.31, "RPBE": 3.08, "optB86b-vdW": 3.17}, "r²SCAN binding energy of a pair 4.63 Å apart, partly with the quicker settings, eV": -0.06, "the path's highest hop that moves the guest": {"in which": "the guest moves 2.92 Å", "its top over the lowest pair, eV": {"r²SCAN": 3.32, "PBEsol": 3.23, "RPBE": 3.09, "optB86b-vdW": 3.15}}, "directions": "That barrier is for travel in all three dimensions.", "agreement": "r²SCAN, PBEsol, RPBE and optB86b-vdW put the migration barrier from 3.74 to 4.06 eV, a spread of 8% of r²SCAN's value."}, "rates": {"about": "Each is log₁₀ of a rate in s⁻¹, as ν exp(−E/kT) with that functional's energy. ν is 4.1 THz, the frequency in a sine-shaped well of the limiting hop's r²SCAN height, length and mass. That leaves out the entropy and the number of equivalent hops, which can add two or more decades, and an error of 0.1 eV is 0.75 decades at 400 °C.", "one pair's passages over the highest saddle": {"100 °C": {"r²SCAN": -42.2, "PBEsol": -40.9, "RPBE": -37.9, "optB86b-vdW": -38.8}, "400 °C": {"r²SCAN": -17.8, "PBEsol": -17.0, "RPBE": -15.4, "optB86b-vdW": -15.9}, "800 °C": {"r²SCAN": -6.5, "PBEsol": -6.0, "RPBE": -5.0, "optB86b-vdW": -5.3}}}, "the lowest form, in r²SCAN": {"form": "The guest is on a site of Mo, 0.32 Å from its centre. Empty site: Mo (2.1 Å from the guest).", "guest's nearest atoms' distances, Å": {"Al": [2.75, 2.75, 2.91, 2.92], "Mo": [2.77, 2.99, 2.99, 3.0, 3.0, 3.17, 3.17, 3.17, 3.17]}, "guest's Bader charge, e": 1.28, "guest's Bader volume, Å³": 14.9, "guest's moment, μB": 0.0, "relaxation volume, Å³": 1.7, "atoms around the guest (x y z from it, Å)": "Al -0.95 0.00 2.58; Al -0.96 0.00 -2.58; Mo 2.77 0.00 0.00; Al 1.55 2.47 0.00; Al 1.55 -2.47 0.00; Mo -0.90 2.57 -1.25; Mo -0.90 2.57 1.25; Mo -0.90 -2.57 -1.25; Mo -0.90 -2.57 1.25; Mo 1.54 1.24 -2.48; Mo 1.54 -1.24 -2.48; Mo 1.54 -1.24 2.48; Mo 1.54 1.24 2.48"}, "the highest saddle, in r²SCAN": {"on a hop in which": "an atom of Mo moves 3.1 Å", "that atom's nearest atoms' distances, Å": {"Mo": [2.46, 2.47, 2.6, 3.18], "Al": [2.49, 2.49]}, "guest's nearest atoms' distances, Å": {"Mo": [2.54, 2.54, 3.0, 3.02, 3.05, 3.1, 3.11, 3.13, 3.13], "Al": [2.77, 2.78, 2.82, 2.86]}, "guest's Bader charge, e": 1.07, "guest's Bader volume, Å³": 13.9, "guest's moment, μB": 0.0, "relaxation volume, Å³": 5.9, "atoms around the guest (x y z from it, Å)": "Mo 2.54 0.11 0.06; Mo -2.54 0.14 0.06; Al 1.40 -2.38 0.25; Al -1.26 0.08 -2.48; Al -1.24 0.08 2.53; Al 1.24 2.58 0.05; Mo -1.23 -2.46 1.19; Mo 1.34 -1.18 -2.44; Mo 1.25 1.32 -2.46; Mo 1.27 -1.14 2.59; Mo -1.25 2.58 -1.20; Mo 1.25 1.34 2.54; Mo -1.25 2.57 1.28"}, "path": {"about": "Energies here are r²SCAN's with the quicker settings, over form A, which is the lowest with the final ones. These hops can be repeated without end, and each round advances the guest by 2.47 Å along [1 0 0] on average.", "forms": {"A": {"energy, eV": 0.0, "form": "The guest is on a site of Mo, 0.32 Å from its centre. Empty site: Mo (2.1 Å from the guest)."}, "B": {"energy, eV": 0.78, "form": "The guest is on a site of Mo, 0.03 Å from its centre. Empty site: Mo (4.6 Å from the guest)."}, "C": {"energy, eV": 0.81, "form": "The guest is on a site of Mo, 0.06 Å from its centre. Empty site: Mo (3.0 Å from the guest)."}}, "hops": [{"from": "B", "to": "C", "in which": "an atom of Mo moves 3.1 Å", "top, eV": 4.01}, {"from": "C", "to": "C", "in which": "the guest moves 2.92 Å", "top, eV": 3.28}, {"from": "C", "to": "C", "in which": "an atom of Mo moves 2.39 Å", "top, eV": 2.37}, {"from": "C", "to": "C", "in which": "the guest moves 2.92 Å", "top, eV": 3.28}, {"from": "C", "to": "B", "in which": "an atom of Mo moves 2.28 Å", "top, eV": 2.23}]}, "notes_on_the_results": {"doubts": ["A host atom's hop limits the path, and atoms can take wrong sites well under its top. Cycles with two host atoms on wrong sites weren't tried, so the barrier is an upper bound."]}, "run_times": ["r²SCAN relaxation of the perfect supercell, in our DFT code (128 atoms): 73 s on 16 vCPUs (AMD EPYC).", "r²SCAN single points at the full cutoff, on the fine mesh with a search for lower electronic states, and on the coarse mesh, in our DFT code, 7 runs (127 to 128 atoms): 38 to 48 s each on one H100.", "single points in PBEsol, RPBE, optB86b-vdW, in our DFT code, 4 runs (127 to 128 atoms): 11 to 40 s each on one H100.", "relaxations of a reference crystal or molecule in each functional, in our DFT code, 8 runs (1 to 8 atoms): 5 to 21 s each on 8 vCPUs (AMD EPYC).", "a search for forms and paths with the learned potential PET-MAD-S 1.6, which only proposes structures (127 atoms): 1,320 s on 8 vCPUs (AMD EPYC).", "a stretch of the search for the lowest path, which is many r²SCAN relaxations and elastic bands, in our DFT code (127 atoms): 467 s on one H100.", "a search for single sites' forms with the learned potential PET-MAD-S 1.6, which only proposes structures, 2 runs (127 to 128 atoms): 84 to 300 s each on 4 vCPUs (AMD EPYC).", "r²SCAN relaxations of one site, in our DFT code, 2 runs (127 to 128 atoms): 173 to 239 s each on 8 vCPUs (AMD EPYC, AMD EPYC 9755)."]}